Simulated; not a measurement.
{"formula": "C8H12I2N4Se2", "space_group": "P-1", "property": "relaxed structure and formation energy", "method": {"name": "r²SCAN+rVV10", "program": "dft", "known_error": "On molecular and organic crystals with hydrogen in our tests, none with a Hubbard U, it put 14 formation energies 0.1 eV per atom below their measured enthalpies, and made volumes 5% too small, on average. Its competing phases and elements may have used any of our builds. Put on one zero, their energies agreed within 0.13 meV per atom in nine of ten, but about one magnetic run in fifty ended in another state."}, "notes": ["The values with spin–orbit coupling rest on a further run, with no atom moved. All the others leave it out.", "The hull is built from a list of measured and predicted phases of these elements, in the same method. Most of those were relaxed by a learned potential and then loosely by DFT, which in a few left the potential's cell as it was.", "The formation energy leaves out zero-point energy, which matters with so much hydrogen, and in our tests those of compounds rich in N–H bonds lay 0.06 to 0.19 eV per atom below their measured enthalpies.", "The cohesive energy is relative to free atoms, and not to free molecules.", "An organic compound can lie far above the hull and still keep, since its bonds change only over high barriers.", "The groups are judged by their atoms' distances, and leave out bonds to metals.", "A label such as C1 counts that element's sites, in the structure's order.", "Our list of phases has no other structure of this formula, so none was compared.", "In a crystal of molecules, the gap in r²SCAN+rVV10 was typically 35 to 45% narrower than by G₀W₀ in our tests.", "With spin–orbit coupling a gap in r²SCAN+rVV10 is usually too narrow, so it needn't be nearer the real one than the gap without."], "values": {"formation_energy_eV_per_atom": -0.082, "energy_above_hull_meV_per_atom": 210, "cohesive_energy_eV_per_atom": 4.27, "band_gap_eV": 2.36, "gap_is_direct": false, "least_direct_gap_eV": 2.45, "density_g_per_cm3": 2.58, "volume_Å3_per_atom": 13.23, "magnetic_order": "none", "formation_energy_with_spin_orbit_eV_per_atom": -0.08, "band_gap_with_spin_orbit_eV": 2.23, "least_direct_gap_with_spin_orbit_eV": 2.3, "covalent_groups_of_non_metals_per_formula_unit": {"C8H12N4Se2": 1}, "dimensions_of_bonding": 0, "is_polar": false, "nearest_neighbours_Å": {"H–N": 1.03, "C–H": 1.08, "C–N": 1.34, "C–Se": 1.89, "H–I": 2.49}, "neighbours": {"C1, C5, C6 and C7": "1 H at 1.08 Å, 1 C at 1.36 Å and 1 N at 1.36 to 1.37 Å (C–C–N 106 to 107°)", "C2 and C3": "2 N at 1.34 to 1.35 Å (107° apart) and 1 Se at 1.89 Å", "C4 and C8": "3 H at 1.09 Å and 1 N at 1.45 Å", "H1, H2, H5, H6, H7, H8, H9, H10, H11 and H12": "1 C at 1.08 to 1.09 Å", "H3 and H4": "1 N at 1.03 Å, facing 1 I at 2.49 Å (N–H···I 165 to 174°)", "N1 and N3": "3 C at 1.35 to 1.45 Å", "N2 and N4": "1 H at 1.03 Å and 2 C at 1.34 to 1.36 Å (C–N–C 110°)", "Se1 and Se2": "1 C at 1.89 Å and 1 Se at 2.43 Å (C–Se–Se 98 to 100°)", "I1 and I2": "1 H at 2.49 Å"}, "lowest_mixture_of_other_formulas": [{"formula": "NH4I", "space_group": "P4/nmm", "share_of_atoms": 0.429, "formation_energy_eV_per_atom": -0.499, "structure_is_from": "the Materials Project"}, {"formula": "C", "share_of_atoms": 0.262}, {"formula": "(NH4)2Se5", "space_group": "P2_1/c", "share_of_atoms": 0.179, "formation_energy_eV_per_atom": -0.278, "structure_is_by_analogy": true}, {"formula": "C3H6N6", "space_group": "P2_1/c", "share_of_atoms": 0.119, "formation_energy_eV_per_atom": -0.23}, {"formula": "Se", "share_of_atoms": 0.012}], "energy_above_that_mixture_meV_per_atom": 210}, "structure": {"cell": {"a": 6.63, "b": 10.322, "c": 11.91, "alpha": 68.14, "beta": 82.38, "gamma": 79.03}, "sites": [["C", "2i", 0.0182, 0.0638, 0.3022], ["C", "2i", 0.0151, 0.4648, 0.7262], ["C", "2i", 0.0988, 0.0668, 0.7789], ["C", "2i", 0.1433, 0.5665, 0.858], ["C", "2i", 0.1602, 0.0452, 0.2134], ["C", "2i", 0.2191, 0.3988, 0.1991], ["C", "2i", 0.3138, 0.4391, 0.2728], ["C", "2i", 0.3189, 0.0203, 0.6085], ["H", "2i", 0.0151, 0.1195, 0.3633], ["H", "2i", 0.0714, 0.6055, 0.9291], ["H", "2i", 0.1613, 0.924, 0.1018], ["H", "2i", 0.1897, 0.5724, 0.374], ["H", "2i", 0.2518, 0.4699, 0.8953], ["H", "2i", 0.2249, 0.648, 0.7915], ["H", "2i", 0.2815, 0.3373, 0.1429], ["H", "2i", 0.3066, 0.0815, 0.18], ["H", "2i", 0.3447, 0.9316, 0.577], ["H", "2i", 0.2901, 0.12, 0.5323], ["H", "2i", 0.4708, 0.417, 0.2969], ["H", "2i", 0.4518, 1.0218, 0.6526], ["N", "2i", 0.016, 0.46, 0.2001], ["N", "2i", 0.0849, 0.9638, 0.166], ["N", "2i", 0.1406, 0.006, 0.6945], ["N", "2i", 0.1667, 0.5228, 0.3171], ["Se", "2i", 0.2684, 0.3773, 0.675], ["Se", "2i", 0.281, 0.1461, 0.8353], ["I", "2i", 0.2508, 0.7128, 0.4931], ["I", "2i", 0.3775, 0.7735, 0.9955]], "relaxed_in": "r²SCAN+rVV10", "before_relaxation": {"source": "a measured one from the Crystallography Open Database", "space_group": "P-1", "cell": {"a": 6.698, "b": 10.374, "c": 12.158, "alpha": 68.92, "beta": 82.14, "gamma": 78.82}, "sites": [["C", "2i", 0.0149, 0.0624, 0.2944], ["C", "2i", 0.0188, 0.4616, 0.7233], ["C", "2i", 0.1037, 0.0694, 0.7811], ["C", "2i", 0.1439, 0.5576, 0.8559], ["C", "2i", 0.1558, 0.0359, 0.2126], ["C", "2i", 0.2117, 0.4036, 0.2044], ["C", "2i", 0.3024, 0.4413, 0.2782], ["C", "2i", 0.3298, 0.0044, 0.6233], ["H", "2i", 0.0239, 0.1159, 0.3401], ["H", "2i", 0.0812, 0.6085, 0.9071], ["H", "2i", 0.1434, 0.9216, 0.1137], ["H", "2i", 0.1785, 0.5642, 0.3691], ["H", "2i", 0.2154, 0.4688, 0.9018], ["H", "2i", 0.2382, 0.6101, 0.7986], ["H", "2i", 0.2735, 0.3465, 0.1614], ["H", "2i", 0.281, 0.0675, 0.1908], ["H", "2i", 0.3279, 0.9439, 0.5795], ["H", "2i", 0.3363, 0.0978, 0.5694], ["H", "2i", 0.4382, 0.4145, 0.2963], ["H", "2i", 0.4469, 0.9717, 0.6691], ["N", "2i", 0.0136, 0.4647, 0.2049], ["N", "2i", 0.0809, 0.9537, 0.1674], ["N", "2i", 0.1446, 0.004, 0.702], ["N", "2i", 0.1587, 0.5251, 0.3208], ["Se", "2i", 0.2724, 0.3715, 0.6753], ["Se", "2i", 0.284, 0.1518, 0.8327], ["I", "2i", 0.2483, 0.7127, 0.4949], ["I", "2i", 0.3792, 0.774, 0.9918]]}}, "measured": ["Measured at an unlisted temperature: a = 6.698 Å, b = 10.374 Å, c = 12.158 Å, α = 68.92°, β = 82.14° and γ = 78.82° (Organic & biomolecular chemistry, 2006; COD 7151230). The relaxed volume is 3.9% smaller. In the measured cell, the relaxed fractional coordinates put every atom but H within 0.21 Å of its measured place, and every H within 0.54 Å. A measured place of H is often rough, above all where it was found with X-rays, which hardly see H and put it too near the atom that it is bonded to."], "notes_on_the_results": {"notes": ["DFT reaches this structure both by itself and after a learned potential has taken the relaxation's first steps. No distortion of lower symmetry was looked for, except any that an order of spins or orbitals brings, so the crystal may be unstable against one.", "The strongest bonds, judged by their lengths, form separate C₈H₁₂N₄Se₂ groups and single I atoms, and the shortest contact between those is H–H at 2.25 Å. That joins two of one kind of part, and not parts of different kinds. Between atoms other than H it is Se–I at 3.32 Å.", "The formation energy is relative to graphite, H₂ molecules, N₂ molecules, trigonal Se and solid I₂.", "No moments survive from a start with parallel spins.", "The band gap is indirect, from the zone-boundary point k = (0, 0.5, 0.5) to the zone-boundary point k = (0.5, 0.5, 0). The least direct gap lies at Γ. Here k is in the reciprocal axes of the conventional cell."]}, "run_times": {"relaxation_and_ground_state": ["The learned potential PET-MAD, first guess at the structure, which DFT may not use (56 atoms): 66 s on 4 vCPUs (AMD EPYC).", "r²SCAN+rVV10 single point, 3 runs (56 atoms, 12 k-points): from 8 s to 30 s (spin-polarised) on 16 vCPUs, summing to 65 s.", "r²SCAN+rVV10 relaxation, 4 runs (56 atoms): from 21 s to 50 s (both of those: 12 k-points, 10 steps) on 16 vCPUs, summing to 2.8 min.", "r²SCAN+rVV10 single point with band energies, 3 runs (56 atoms, 18 k-points): from 14 s (bands at 15 k-points) to 37 s (bands at 44 k-points) on 16 vCPUs, summing to 85 s.", "r²SCAN+rVV10+SOC single point with band energies, 2 runs (56 atoms, 12 k-points): 42 s (with a search for the band edges over many further k-points) and 52 s (bands at 13 k-points) on 16 vCPUs.", "Together these used 1.9 vCPU-hours."]}}